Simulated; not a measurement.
{"formula": "CsFeCl3·2H2O", "space_group": "Pcca", "property": "band gap", "method": {"name": "HSE06, without phonons or spin–orbit coupling", "program": "dft", "known_error": "In our tests on 44 magnetic insulators of 3d metals, HSE06 missed the measured gap, mostly an edge of absorption, by 0.7 eV on average, and was usually too wide."}, "notes": ["Excitations within a partly filled d shell can absorb light far below this gap.", "The remaining notes are on the crystal's structure and ground state.", "r²SCAN+U can choose the wrong magnetic order, or give one to a crystal that really has none."], "values": {"band_gap_eV": 4.04, "gap_type": "direct", "valence_top_at": "Γ", "conduction_bottom_at": "Γ", "least_direct_gap_eV": 4.04, "sizes_of_the_largest_moments_within_atomic_spheres_μB": {"Fe": 3.49}}, "structure": {"cell": {"a": 8.953, "b": 7.286, "c": 11.382}, "sites": [["Cs", "4d", 0.25, 0, 0.1465], ["Fe", "4c", 0, 0.4727, 0.25], ["O", "8f", 0.0688, 0.3141, 0.867], ["H", "8f", 0.0214, 0.3132, 0.9443], ["H", "8f", 0.1764, 0.3063, 0.881], ["Cl", "4e", 0.25, 0.5, 0.1512], ["Cl", "8f", 0.088, 0.2322, 0.3896]], "relaxed_in": "r²SCAN+U (U = 2.5 eV on Fe)", "starting_structure": "a measured one, of the deuterated compound, from the Crystallography Open Database"}, "ground_state": {"method": "r²SCAN+U", "program": "dft", "energy_above_hull_meV_per_atom": 0, "band_gap_eV": 3.33, "magnetic_order": "antiferromagnetic"}, "run_times": {"this_property": ["HSE06 single point with band energies (44 atoms, 8 k-points, bands at 6 k-points, spin-polarised): 74 s on 32 vCPUs (AMD EPYC)."]}}